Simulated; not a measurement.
{"formula": "BaRh2Sn", "space_group": "P6_3/mmc", "property": "orbital make-up of the electronic states", "method": {"name": "r²SCAN, with Löwdin's projections of the states", "program": "our DFT code", "known_error": "In our tests on 61 crystals, our DFT code and VASP agreed within 0.05 eV on a centre and 1 point on a share nine times in ten, but another choice of orbitals often changes a share by 10 to 60% of itself, and typically moves a centre by 0.1 eV, or by 0.3 for an early metal's d and 0.7 for a metal's p."}, "notes": ["Our DFT code projects the states on free atoms' orbitals, made orthogonal by Löwdin's method, and our own script averages over energy, so counts and shares are approximate.", "A shell's centre is the mean energy of the middle 80% of its filled states, over all its element's atoms, and its marks are the means around their 10% and 90% points. Its count includes its share of the bonds, so a formally empty shell has one too.", "Energies are from the Fermi level, and states are counted down to −12 eV, or −17 for Ba 5p, Sn 5s and Sn 5p. A shell may have gaps between its marks, so its centre is a mean and needn't be a level. Weight in a distant band can pull a mark far out, and the centre too.", "Densities of states are of both spins, and are converged to about 5%, except beside narrow peaks and in dips. Those at the Fermi level are averaged over about 0.1 eV, so beside a steep edge they take in its tail.", "The rest of the states lies in shells that aren't named, such as most elements' outer s, or in no orbital, as between the atoms. Most metals' empty p shells aren't projected on, so their neighbours' counts and shares take in part of that weight.", "The empty d shell of Ba is projected on for the shares, and not for the counts.", "The d shell of Ba is wide enough to take in part of the neighbours' states, so its weight at the Fermi level can be too high.", "These states are calculated without spin–orbit coupling, which would split Ba 5p and Sn 5p."], "structure": {"cell": {"a": 4.572, "c": 11.192}, "sites": [["Ba", "2c", "1/3", "2/3", 0.25], ["Rh", "4f", "1/3", "2/3", 0.5327], ["Sn", "2a", 0, 0, 0]], "relaxed_in": "r²SCAN", "starting_structure": "a calculated one from the Alexandria database"}, "values": {"filled_shells": {"Ba 5p": {"electrons_per_atom": 6.0, "centre_eV": -13.44, "lower_mark_eV": -13.6, "upper_mark_eV": -13.2}, "Rh 4d": {"electrons_per_atom": 8.6, "centre_eV": -1.87, "lower_mark_eV": -3.7, "upper_mark_eV": -0.4}, "Sn 5s": {"electrons_per_atom": 1.4, "centre_eV": -7.88, "lower_mark_eV": -8.5, "upper_mark_eV": -4.3}, "Sn 5p": {"electrons_per_atom": 2.9, "centre_eV": -2.88, "lower_mark_eV": -4.5, "upper_mark_eV": -0.6}}, "states_at_the_fermi_level_per_eV_per_atom": 0.64, "mean_states_per_eV_per_atom_in_ranges_from_the_fermi_level": {"−1.5 to 0 eV": 1.36, "−0.3 to 0 eV": 0.82, "0 to 0.3 eV": 0.49, "0 to 1.5 eV": 0.53}, "shares_at_the_fermi_level_percent": {"Rh 4d": 65, "Sn 5p": 20, "Ba 5d": 7, "Sn 5s": 1, "the rest": 7}, "states_at_the_fermi_level_per_eV_per_atom_of_its_element": {"Ba 5d": 0.17, "Rh 4d": 0.84, "Sn 5s": 0.03, "Sn 5p": 0.51}}, "ground_state": {"method": "r²SCAN", "program": "our DFT code", "energy_above_hull_meV_per_atom": 23, "magnetic_order": "none"}, "notes_on_the_results": {"notes": ["Within 1.5 eV of the Fermi level the density of states, per eV and atom and averaged over about 0.1 eV, is highest (2.31) at −0.50 eV. It stays above half of that from −1.03 to −0.28 eV. Within 1.5 eV of the Fermi level it is lowest (0.36) at +0.40 eV."]}, "run_times": {"this_property": ["Our DFT code, r²SCAN single point with density of states, 2 runs (8 atoms, 324 k-points, 1,734-point k-mesh for the density of states): 49 to 53 s each on 4 vCPUs (AMD EPYC).", "Of these, the runs added for the analysis of the shells (methods run: r²SCAN) used 3.5 vCPU-minutes.", "Of these, the runs added for the analysis of the Fermi level (methods run: r²SCAN) used 3.3 vCPU-minutes.", "A calculation may also rest on runs that weren't added for it."]}}